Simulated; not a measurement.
{"formula": "Cr2B", "space_group": "I4/mcm", "property": "Raman spectrum", "method": {"name": "harmonic modes at Γ, from force constants by perturbation theory in r²SCAN", "program": "The DFT code, with our own scripts for the modes and their symmetries", "known_error": "In our tests on 8 metals, half of 23 measured Raman lines were met within 2.1%, but three were 13 to 15% off; none of those crystals had an imaginary mode at Γ."}, "notes": ["Only a few kinds of bond are examined in naming a mode's motion, so it may also stretch others.", "The lines' areas aren't calculated.", "The k-points can move a metal's low modes far: in our tests a denser mesh raised one by half in one metal, and made a large imaginary one real in another.", "The remaining notes are on the crystal's structure and ground state.", "A real form can lie above another if it is made at high pressure or temperature. DFT can also misrank two forms, as r²SCAN puts rutile above anatase, and hcp Co above bcc.", "r²SCAN puts the magnetic metals Cr, Fe and Co too low in energy beside many of their compounds, so one that has been made can seem unstable, most of all where that element is among its competing phases."], "caution": "Some of these results are doubtful; see the notes after them.", "structure": {"cell": {"a": 5.108, "c": 4.245}, "sites": [["Cr", "8h", 0.166, 0.666, 0], ["B", "4a", 0, 0, 0.25]], "relaxed_in": "r²SCAN", "starting_structure": "a measured one from the Crystallography Open Database"}, "values": {"lines_allowed_by_symmetry": 5, "strongest_line_cm-1": null, "strongest_line_percent_of_area": null, "strongest_line_efficiency_1e-9_per_cm_per_sr": null, "total_efficiency_1e-9_per_cm_per_sr": null, "lines": [{"frequency_cm-1": 278, "symmetry": "Eg", "kinetic_energy_and_motion": "Cr 93%"}, {"frequency_cm-1": 288, "symmetry": "B2g", "kinetic_energy_and_motion": "Cr 100%"}, {"frequency_cm-1": 298, "symmetry": "A1g", "kinetic_energy_and_motion": "Cr 100%"}, {"frequency_cm-1": 361, "symmetry": "B1g", "kinetic_energy_and_motion": "Cr 100%"}, {"frequency_cm-1": 652, "symmetry": "Eg", "kinetic_energy_and_motion": "B 93%; stretches Cr–B"}], "optical_modes_by_where_symmetry_allows_them": {"Raman": "A1g + B1g + B2g + 2Eg", "infrared": "A2u + 2Eu", "neither Raman nor infrared": "2A2g + B1u"}}, "ground_state": {"method": "r²SCAN", "program": "dft", "energy_above_hull_meV_per_atom": 66, "magnetic_order": "none"}, "notes_on_the_results": {"notes": ["In r²SCAN the crystal has no gap, so any laser would be in resonance.", "An imaginary frequency means that in r²SCAN the crystal would distort along that vibration. Moving the atoms along the vibration at 60i cm⁻¹ would lower the space group to I4/m.", "An imaginary mode, A2g at 60i cm⁻¹, isn't Raman-active, and so isn't among the lines.", "Its harmonic spectrum, by frozen waves, has a mode of 58i cm⁻¹ at Γ, so the crystal may distort at 0 K, and all of this is for the undistorted structure.", "The remaining notes are on the crystal's structure and ground state.", "Another structure of this formula, one from the Materials Project in space group Fddd, lies 7 meV per atom below the crystal."]}, "run_times": {"this_property": ["r²SCAN DFPT Γ-point phonons with their ground state (6 atoms, 12×12×12 k-mesh): 2.8 min on 16 vCPUs (AMD EPYC)."]}}